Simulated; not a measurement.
{"material": "amorphous Si₅₂Al₂₄B₂₄ oxide", "family": "silicate glasses and oxynitrides", "design": {"base": "Si", "second": "Al", "second_percent": 24, "third": "B", "third_percent": 24, "fourth": null, "fourth_percent": 0, "nitrogen": 0}, "nominal_atomic_percent": {"Al": 8.7, "B": 8.7, "O": 63.77, "Si": 18.84}, "method": "One cell of this glass, which learned potentials quenched from the melt and DFT then relaxed. One cell's values scatter about the glass's. Springs kept the hot anions from pairing. So fast a quench leaves more disorder than a real glass has, and the composition may really crystallise or unmix. VASP then calculated the cells in r²SCAN+rVV10 at one k-point, without spin. A cell counts as relaxed if no force is over 0.15 eV/Å. A learned potential proposes how the ions follow a strain or a field, and directions in which it slides are pinned. That can leave one cell's modulus a fifth too high. The moduli are Voigt's averages, an upper bound. Neighbours are counted within 1.32 times the cation's usual distance to its three nearest anions, and their means are over the cations. The mean bond length averages each kind of bond's median. The formation energy is from the elements' crystals and molecules, whose runs had their own cutoff and k-meshes, with no correction. The electrons' responses are plain r²SCAN's. The spectrum is of independent electrons on a finer mesh, with the empty bands raised by HSE06's shift. Tauc's line is fitted where α is 30,000 to 200,000 per cm, and no gap is given where it ends well below the cells' lowest transitions. The index is at 633 nm, from ε∞ in a finite field, with that spectrum's dispersion.", "check_against_measurements": {"summary": "Against measurements on dense films and bulk glasses of oxides and oxynitrides, this method's mean error, and its root-mean-square error in a change, were: density 1% low and 5% (45 cases); Young's modulus 18% low and 21% (29 cases); index 1% high and 3% (34 cases); dielectric constant κ 3% low and 37% (76 cases); Tauc gap 13% low and 23% (31 cases, and 1 with no value). Over amorphous materials of all sorts, they were 1% high and 2% for 50 bond lengths, and 1% high and 13% for 53 coordination numbers. No formation energy or thermal conductivity was compared.", "properties": {"density": {"bar": "met", "least_change_taken_as_resolved": "12%"}, "Young's modulus": {"bar": "missed, with an error in a change of 21% (23% among films), against a bar of 11% and 64% for predicting no change", "least_change_taken_as_resolved": "26%"}, "refractive index": {"bar": "missed, with an error in a change of 4.1% among films, against a bar of 3.5% and 19% for predicting no change", "least_change_taken_as_resolved": "7%"}, "dielectric constant κ": {"bar": "missed, with an error in a change of 37% (45% among films), against a bar of 15% and 90% for predicting no change", "least_change_taken_as_resolved": "45%"}, "Tauc gap": {"bar": "missed, with an error in a change of 23%, against a bar of 9% and 39% for predicting no change", "least_change_taken_as_resolved": "26%"}, "mean bond length": {"bar": "missed, with an error in a change of 2.7% among films, against a bar of 2% and 22% for predicting no change", "least_change_taken_as_resolved": "4%"}, "mean coordination number": {"bar": "missed, with an error in a change of 13% (15% among films), against a bar of 10% and 69% for predicting no change", "least_change_taken_as_resolved": "17%"}}}, "atoms_in_the_cell": {"Al": 9, "B": 9, "O": 65, "Si": 19}, "density_g_per_cm3": 2.214, "youngs_modulus_gpa": 50.739, "mean_coordination": 3.784, "mean_bond_length_angstrom": 1.61, "formation_energy_ev_per_atom": -2.891, "static_dielectric_constant": 4.199, "refractive_index": 1.488, "tauc_gap_ev": 7.041, "bulk_modulus_gpa": 27.543, "shear_modulus_gpa": 21.266, "electronic_dielectric_constant": 2.189, "hse06_gap_between_levels_at_gamma_ev": 6.266, "failures": [], "structure_from_the_learned_potential": {"cubic_cell_side_angstrom": 11.296, "positions_angstrom": {"Al": [[8.177, 9.369, 9.32], [3.365, 10.442, 3.536], [7.593, 8.265, 0.515], [9.181, 1.571, 1.699], [4.885, 9.722, 1.231], [5.898, 9.198, 4.503], [5.676, 6.89, 2.517], [1.025, 7.969, 10.769], [8.132, 1.797, 4.826]], "B": [[3.501, 7.588, 9.602], [0.655, 6.029, 0.521], [6.01, 9.989, 7.416], [0.984, 3.914, 4.339], [9.089, 2.226, 7.554], [3.926, 2.85, 2.147], [5.087, 1.168, 0.404], [9.201, 4.577, 8.055], [5.288, 6.797, 8.088]], "O": [[7.835, 7.752, 10.087], [9.769, 9.952, 9.147], [3.126, 4.726, 0.075], [2.86, 0.029, 9.148], [11.191, 3.714, 3.521], [10.792, 1.802, 1.284], [8.423, 11.153, 2.138], [5.734, 9.786, 6.109], [4.571, 9.84, 10.726], [9.248, 4.605, 1.788], [6.032, 8.295, 1.345], [0.489, 11.262, 7.958], [7.528, 5.395, 11.151], [2.462, 1.059, 6.663], [9.754, 4.925, 6.862], [6.505, 2.214, 4.499], [4.905, 1.081, 10.379], [0.723, 7.726, 3.518], [2.414, 9.716, 7.175], [5.387, 6.641, 6.75], [4.591, 3.46, 3.131], [1.83, 6.851, 0.768], [8.687, 2.459, 6.301], [7.49, 9.227, 3.814], [4.106, 6.4, 2.015], [2.58, 3.076, 1.957], [8.904, 4.711, 4.392], [5.84, 4.748, 5.011], [5.886, 0.077, 1.038], [7.108, 9.447, 8.02], [6.121, 6.124, 8.957], [3.121, 0.772, 4.087], [4.61, 2.07, 1.24], [5.721, 7.337, 4.281], [9.996, 9.497, 3.377], [10.43, 6.703, 5.183], [8.058, 1.432, 0.342], [4.151, 2.742, 5.576], [8.705, 5.601, 8.805], [3.161, 10.011, 1.692], [1.335, 5.221, 4.605], [4.27, 7.607, 8.476], [0.68, 4.778, 1.026], [10.867, 0.822, 10.201], [7.787, 6.48, 5.796], [6.854, 5.649, 2.358], [1.621, 7.395, 5.985], [0.754, 9.401, 0.333], [1.069, 10.328, 2.812], [5.037, 9.956, 3.148], [0.576, 9.665, 5.274], [4.085, 7.073, 10.753], [8.662, 0.163, 4.694], [8.663, 7.228, 1.351], [11.136, 6.666, 10.973], [7.791, 9.958, 11.151], [3.078, 9.184, 4.681], [9.18, 3.285, 8.461], [8.931, 2.442, 3.216], [5.187, 10.781, 8.213], [1.318, 2.766, 10.866], [1.642, 0.507, 0.629], [2.211, 7.969, 9.543], [9.351, 0.969, 8.026], [1.622, 2.848, 4.873]], "Si": [[6.214, 6.239, 5.449], [1.609, 10.347, 1.267], [4.391, 10.985, 9.6], [1.93, 3.783, 0.653], [1.981, 8.98, 5.83], [9.212, 5.743, 5.592], [2.078, 11.199, 7.727], [2.836, 1.824, 5.283], [7.529, 6.146, 9.726], [9.645, 3.941, 3.212], [0.723, 6.704, 4.819], [0.233, 9.278, 3.743], [8.11, 5.704, 1.369], [7.505, 0.003, 0.745], [0.469, 1.464, 0.052], [5.318, 3.265, 4.579], [10.442, 0.087, 8.822], [3.379, 6.237, 0.627], [8.628, 10.286, 3.645]]}}, "structure_relaxed_by_dft": {"cubic_cell_side_angstrom": 11.279, "positions_angstrom": {"Al": [[8.17, 9.341, 9.314], [3.366, 10.421, 3.512], [7.59, 8.249, 0.518], [9.164, 1.563, 1.696], [4.882, 9.697, 1.214], [5.89, 9.182, 4.483], [5.663, 6.879, 2.516], [0.986, 7.968, 10.758], [8.117, 1.791, 4.809]], "B": [[3.482, 7.611, 9.601], [0.621, 6.027, 0.526], [6.013, 9.982, 7.397], [0.99, 3.894, 4.316], [9.065, 2.207, 7.547], [3.904, 2.85, 2.147], [5.076, 1.171, 0.409], [9.183, 4.562, 8.048], [5.272, 6.805, 8.086]], "O": [[7.841, 7.736, 10.079], [9.768, 9.913, 9.147], [3.104, 4.737, 0.098], [2.863, 0.044, 9.133], [11.181, 3.683, 3.498], [10.777, 1.79, 1.285], [8.416, 11.125, 2.124], [5.748, 9.777, 6.085], [4.574, 9.83, 10.697], [9.23, 4.58, 1.773], [6.026, 8.268, 1.332], [0.493, 11.224, 7.939], [7.501, 5.388, 11.14], [2.457, 1.042, 6.637], [9.729, 4.911, 6.851], [6.498, 2.219, 4.468], [4.915, 1.087, 10.363], [0.727, 7.712, 3.509], [2.438, 9.691, 7.173], [5.38, 6.652, 6.747], [4.568, 3.476, 3.127], [1.798, 6.857, 0.771], [8.668, 2.438, 6.289], [7.481, 9.194, 3.779], [4.08, 6.418, 2.037], [2.551, 3.066, 1.963], [8.917, 4.721, 4.372], [5.83, 4.745, 5.016], [5.874, 0.076, 1.043], [7.1, 9.433, 8.019], [6.103, 6.127, 8.954], [3.138, 0.771, 4.058], [4.589, 2.064, 1.247], [5.714, 7.33, 4.271], [9.999, 9.495, 3.365], [10.433, 6.708, 5.205], [8.04, 1.436, 0.339], [4.154, 2.728, 5.569], [8.691, 5.589, 8.799], [3.162, 9.981, 1.668], [1.329, 5.208, 4.569], [4.256, 7.621, 8.474], [0.658, 4.778, 1.036], [10.865, 0.807, 10.182], [7.778, 6.479, 5.783], [6.834, 5.63, 2.362], [1.646, 7.372, 5.975], [0.721, 9.393, 0.357], [1.1, 10.317, 2.827], [5.036, 9.93, 3.124], [0.595, 9.643, 5.278], [4.06, 7.091, 10.757], [8.64, 0.156, 4.68], [8.653, 7.211, 1.365], [11.08, 6.663, 10.959], [7.765, 9.941, 11.124], [3.094, 9.168, 4.668], [9.153, 3.266, 8.457], [8.913, 2.43, 3.213], [5.191, 10.788, 8.187], [1.308, 2.773, 10.846], [1.653, 0.512, 0.631], [2.188, 7.988, 9.548], [9.336, 0.947, 8.018], [1.632, 2.837, 4.857]], "Si": [[6.2, 6.239, 5.445], [1.61, 10.333, 1.268], [4.397, 10.982, 9.576], [1.908, 3.787, 0.663], [2.007, 8.957, 5.826], [9.205, 5.745, 5.584], [2.083, 11.175, 7.714], [2.84, 1.811, 5.263], [7.514, 6.137, 9.714], [9.638, 3.925, 3.199], [0.735, 6.691, 4.812], [0.247, 9.268, 3.744], [8.092, 5.686, 1.373], [7.488, 0.002, 0.738], [0.474, 1.461, 0.05], [5.308, 3.268, 4.565], [10.434, 0.067, 8.808], [3.353, 6.252, 0.645], [8.617, 10.261, 3.629]]}}, "run_times": ["melt and quench on the learned potential PET-MAD-S 1.6 (with VASP's single points, to correct its pressure), 6 runs (97 to 102 atoms): 5,698 to 8,266 s each on 4 vCPUs (AMD EPYC).", "r²SCAN+rVV10 relaxation in VASP, 6 runs (97 to 102 atoms): 271 to 1,022 s each on 16 vCPUs (AMD EPYC, Intel Xeon).", "r²SCAN response to a field in VASP, 4 runs (97 to 102 atoms): 1,502 to 1,947 s each on 16 vCPUs (AMD EPYC).", "r²SCAN response to a field in VASP (again, by damped steps, as the Born charges had missed their sum rule), 2 runs (102 atoms): 1,101 to 1,781 s each on 16 vCPUs (AMD EPYC, Intel Xeon).", "r²SCAN+rVV10 force constants in VASP, 4 runs (97 to 102 atoms): 395 to 648 s each on 16 vCPUs (AMD EPYC, Intel Xeon).", "r²SCAN+rVV10 elastic constants in VASP, 6 runs (97 to 102 atoms): 654 to 1,564 s each on 16 vCPUs (AMD EPYC, Intel Xeon).", "HSE06 levels in VASP, 4 runs (97 to 102 atoms): 77 to 169 s each on 16 vCPUs (AMD EPYC, Intel Xeon).", "r²SCAN optical spectrum in VASP, 4 runs (97 to 102 atoms): 360 to 585 s each on 16 vCPUs (AMD EPYC, Intel Xeon)."]}